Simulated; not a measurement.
{"property": "formation energy and charge levels of a defect in a 2D semiconductor or insulator", "host": "monolayer BiOCl (matlockite type)", "formula": "BiOCl", "defect": "Ga on a site of Bi", "symbol": "Ga_Bi", "series": ["Atoms on a site of Bi, in monolayer BiOCl, with what is put in changing", "Monolayers with Ga on the site of a cation, with the host changing"], "method": "Plane-wave PAW DFT in our DFT code, on a free-standing monolayer that repeats only in its plane, with no symmetry and no vibrations. r²SCAN+rVV10 made 74 rough relaxations in a cell of 54 sites at one k-point, from different sites, remade bonds, random moves and net spins, and from the lowest neutral shapes among 120 relaxations in a learned potential. The search had no starts from the learned potential PET-MAD. In 3,051 other cases its starts gave a neutral form over 0.1 eV (4% of a typical gap) below the other first starts' in 1.0%, and such a form of another defect in 2.4%. That test covered only neutral states. r²SCAN+rVV10 relaxed the lowest few at each charge in the main cell of 150 sites at Γ, and HSE06, which has no dispersion here, relaxed the lowest few of those, and each charge's shape at the next. r²SCAN+rVV10 also tried HSE06's lowest. rev-vdW-DF2 relaxed only r²SCAN+rVV10's lowest, or failing that HSE06's. Each of these three functionals has its own lattice, which is held. Forces were brought under 0.025 eV/Å. The charges from −2 to +2 were tried. The screened hybrid is a single point on HSE06's structure. It is r²SCAN with a share of exact exchange that follows the sheet's calculated screening, from 16% at short range to 100% at long range. Spin–orbit coupling is only in the values that name it, which are single points with any moment along the normal. Each listed charge's lowest state in the main cell was tested by our DFT code's search for lower electronic states. A charged cell is corrected to a lone defect by our own form of the dielectric-slab correction (after Komsa and others, Phys. Rev. X 4, 031044), with r²SCAN+rVV10's static polarisabilities and the far atoms' potentials.", "lab_check_and_known_error": "This kind missed its lab check for levels, sites and ionisation energies, and passed it for the type of doping. The levels were measured by tunnelling in Mo and W dichalcogenides on substrates, while these sheets are free, and are themselves uncertain by 0.1 to 0.35 eV. With spin–orbit shifts added, HSE06's one-electron levels missed 21 measured depths by 0.30 eV on average (14% of the gap, against a mark of 10%), mostly by being shallower, and ordered 87% of clearly different pairs rightly. Its charge transition levels missed 12 by 0.29 eV (15%), the screened hybrid's by 0.27 (14%), and both ordered only 55% rightly. HSE06 had the measured type of doping in 24 of 26 cases, and the site, shape or spin in 10 of 14, some of them measured on thicker crystals, and two hosts' ionisation energies missed by 3% on average. Before doubtful measurements were set aside those were 25 of 29, 10 of 15 and, for three hosts, 6%. No formation energy was checked against a measurement. In r²SCAN+rVV10, and mostly in Mo and W dichalcogenides, a cell about twice as large moved formation energies and levels by 0.02 eV on average (under 1% of the mean energy or gap), though a shallow carrier's can move by 0.2. In that functional VASP repeated 49 formation energies to 0.02 eV on average (0.7% of their mean size), and 99 levels to under 0.01 eV (0.3% of the gap). In 59 cases from across this kind, a search with three times the starts found an HSE06 state that was over 0.1 eV lower (4% of a typical gap) at 10 of 195 charges, by up to 0.85 eV, though at none in a Mo or W dichalcogenide.", "definitions": "A defect counts as named while its guests stay near their sites and no other atom leaves its own by most of a bond. Other defects of the same atoms, such as swaps, weren't searched in full. Charge transition levels are thermodynamic, between the lowest shapes and spins found at each charge, and include the weakly screened energy of charging a sheet in vacuum. Of the band gaps, only the screened hybrid's and G₀W₀'s have that energy too, so a level just beyond another method's edge (a negative depth) can be inside a free sheet's gap. The screened hybrid's depths can be a few tenths of an eV too large, as its gap is mostly wider than G₀W₀'s and lacks spin–orbit coupling. A substrate or a dielectric would narrow the gap, and make donors and acceptors shallower. A carrier spreads over the cell if its mean weight on the outer half of the atoms is over 60% of that on all. A charge that is only such a carrier isn't counted, and a method that doesn't hold a charge has no value for its levels. A defect that is positive at mid-gap acts as a donor, and one that is negative as an acceptor, while a neutral one may still be a deep trap. There two charges are given where a level lies within 0.1 eV, and a neutral defect's spread carrier counts as given up. The screening length is 2π times the in-plane polarisability. One-electron levels are Kohn–Sham eigenvalues above that method's valence band, aligned by the far atoms with no charge correction. They're among the ten bands on either side of the last filled one, less those that spread over the cell. Without spin or spin–orbit coupling each holds two electrons. HSE06's solid reservoirs have r²SCAN+rVV10's cells, which are scaled to its own minimum unless they hold layers, chains or molecules. In a limit that is rich in one of the host's elements, the monolayer sets the other's, and no further compound is considered. A method in which the monolayer is unstable against its elements has no such limits. Heights count from the bent sheet, and nearest atoms are in Å from the defect's middle, with z along the normal. Moments are Hirshfeld's. A small v is a vacancy.", "notes": ["In HSE06 and r²SCAN+rVV10 neutral Ga_Bi is metastable, since the same atoms are lower as another defect, which is described at the end. No barrier between them was calculated, and no other neutral value is of that form.", "Ga_Bi(+2) is counted, in r²SCAN+rVV10 and the runs that start from it, with another shape. There: One O lies 0.31 Å along the normal and 1.29 Å sideways from a site of O, with 1 O at 1.47 Å, 1 Ga at 1.92 Å and 1 Bi at 2.56 Å. From it, that site's other neighbours are 3 O at 2.85, 3.17 and 3.78 Å and 2 Bi at 3.35 and 3.38 Å. One Ga lies 0.06 Å inwards and 0.57 Å sideways from a site of Bi, with 3 O at 1.92 and 1.98 (×2) Å and 3 Cl at 2.40 (×2) and 2.49 Å. From it, that site's other neighbours are 1 O at 2.74 Å and 1 Cl at 3.99 Å. Those two sites are 2.30 Å apart. Of the host's atoms, these have drawn apart: Bi–Cl from 3.06 to 3.71 Å and Bi–Cl from 3.06 to 3.75 Å.", "In HSE06 the level to the charge +1 lies well inside the valence band, and isn't listed."], "host_values": {"lattice_constants_Å": {"HSE06": [3.855], "r²SCAN+rVV10": [3.851], "rev-vdW-DF2": [3.877]}, "bonds_in_HSE06_Å": {"Bi–O": [2.3], "Bi–Cl": [3.06]}, "band_gap_eV": {"HSE06": 3.77, "screened hybrid": 4.93, "r²SCAN+rVV10": 3.2, "rev-vdW-DF2": 2.75, "r²SCAN+rVV10 with spin–orbit coupling": 2.85, "G₀W₀ from r²SCAN, on HSE06's structure": 4.82}, "valence_band_from_the_vacuum_eV": {"HSE06": -8.18, "screened hybrid": -8.81, "r²SCAN+rVV10": -7.71, "rev-vdW-DF2": -7.66, "r²SCAN+rVV10 with spin–orbit coupling": -7.74}, "static_screening_length_in_r²SCAN+rVV10_Å": 226.0, "carriers_trapped_by_the_perfect_sheet": {"about": "In the same cells and methods, the sheet with no defect was searched for a pair of holes or of electrons that traps itself, from joined atoms and broken bonds, and in HSE06 for a single carrier, from a few distortions. A positive depth means that they are lower trapped than in the band, and a negative one that the state is metastable. No barrier to trapping was calculated, and none of this was checked against a measurement.", "states": [{"carriers": "two electrons", "structure_in_HSE06": "Of the host's atoms, these have drawn together: Bi–Bi from 3.86 to 3.00 Å. Of the host's atoms, these have drawn apart: Bi–O from 2.30 to 2.90 Å and Bi–O from 2.30 to 2.91 Å.", "transition": "(0/-2)", "below_the_conduction_band_eV": {"HSE06": -0.48, "screened hybrid": 0.02, "r²SCAN+rVV10": -0.71}}, {"carriers": "a hole", "structure_in_HSE06": "No bond is made or broken. The largest moment is 0.16 μB, on Bi.", "transition": "(+1/0)", "above_the_valence_band_eV": {"HSE06": -0.05, "screened hybrid": 0.51}}, {"carriers": "two holes", "structure_in_HSE06": "One O lies 1.30 Å sideways from a site of O, with 1 O at 1.45 Å and 2 Bi at 2.29 Å. From it, that site's other neighbours are 3 O at 3.00 (×2) and 3.87 Å and 2 Bi at 3.45 Å.", "transition": "(+2/0)", "above_the_valence_band_eV": {"HSE06": 0.07, "screened hybrid": 0.5, "r²SCAN+rVV10": -0.53}}]}, "formation_energy_eV_per_formula_unit": {"HSE06": -3.67, "r²SCAN+rVV10": -4.31, "rev-vdW-DF2": -4.11}}, "formation_energy_when_neutral_eV": {"caution": "Some of these results are doubtful; see the notes after them.", "from solid Ga (Cmce) and solid Bi (R-3m)": {"HSE06": -0.19, "r²SCAN+rVV10": 0.09, "rev-vdW-DF2": 0.27}, "notes_on_the_results": {"caution": ["At the charge 0 the same atoms were 0.2 eV lower as another defect, in HSE06, which isn't counted."]}}, "charge_with_the_Fermi_level_at_mid_gap": {"HSE06": "0", "screened hybrid": "0", "r²SCAN+rVV10": "0", "rev-vdW-DF2": "0"}, "charges_stable_within_the_gap": {"HSE06": [2, 0, -2], "screened hybrid": [2, 0, -2]}, "charge_transition_levels": [{"transition": "(+2/0)", "caution": "Some of these results are doubtful; see the notes after them.", "from_the_vacuum_eV": {"HSE06": -7.67, "screened hybrid": -7.86, "r²SCAN+rVV10": -7.78, "rev-vdW-DF2": -7.75, "r²SCAN+rVV10 with spin–orbit coupling": -7.73}, "above_the_valence_band_eV": {"HSE06": 0.51, "screened hybrid": 0.95, "r²SCAN+rVV10": -0.07, "rev-vdW-DF2": -0.09, "r²SCAN+rVV10 with spin–orbit coupling": 0.0}, "below_the_conduction_band_eV": {"HSE06": 3.26, "screened hybrid": 3.98, "r²SCAN+rVV10": 3.27, "rev-vdW-DF2": 2.85, "r²SCAN+rVV10 with spin–orbit coupling": 2.84}, "notes_on_the_results": {"caution": ["At the charge +2, r²SCAN+rVV10 has another shape or spin than HSE06, and rev-vdW-DF2 starts from that. At the charge +2 the same atoms were 0.5 eV lower as another defect, in r²SCAN+rVV10's rough search, which isn't counted. At the charge 0 the same atoms were 0.2 eV lower as another defect, in HSE06, which isn't counted. In HSE06 and the screened hybrid the two carriers come together (negative U), as no stable state was found at the charge +1."]}}, {"transition": "(0/-1)", "caution": "Some of these results are doubtful; see the notes after them.", "from_the_vacuum_eV": {"HSE06": -4.68, "screened hybrid": -4.77, "r²SCAN+rVV10": -4.79, "rev-vdW-DF2": -4.98, "r²SCAN+rVV10 with spin–orbit coupling": -4.85}, "above_the_valence_band_eV": {"HSE06": 3.5, "screened hybrid": 4.04, "r²SCAN+rVV10": 2.92, "rev-vdW-DF2": 2.68, "r²SCAN+rVV10 with spin–orbit coupling": 2.88}, "below_the_conduction_band_eV": {"HSE06": 0.27, "screened hybrid": 0.9, "r²SCAN+rVV10": 0.27, "rev-vdW-DF2": 0.07, "r²SCAN+rVV10 with spin–orbit coupling": -0.04}, "notes_on_the_results": {"caution": ["At the charge 0 the same atoms were 0.2 eV lower as another defect, in HSE06, which isn't counted. In HSE06 the charge -1 is never the lowest (negative U)."]}}, {"transition": "(-1/-2)", "from_the_vacuum_eV": {"HSE06": -5.09, "screened hybrid": -4.92, "r²SCAN+rVV10": -4.8, "rev-vdW-DF2": -5.29, "r²SCAN+rVV10 with spin–orbit coupling": -4.9}, "above_the_valence_band_eV": {"HSE06": 3.09, "screened hybrid": 3.88, "r²SCAN+rVV10": 2.91, "rev-vdW-DF2": 2.37, "r²SCAN+rVV10 with spin–orbit coupling": 2.84}, "below_the_conduction_band_eV": {"HSE06": 0.68, "screened hybrid": 1.05, "r²SCAN+rVV10": 0.28, "rev-vdW-DF2": 0.39, "r²SCAN+rVV10 with spin–orbit coupling": 0.01}, "notes_on_the_results": {"caution": ["In HSE06 the charge -1 is never the lowest (negative U)."]}}, {"transition": "(0/-2)", "caution": "Some of these results are doubtful; see the notes after them.", "from_the_vacuum_eV": {"HSE06": -4.88, "screened hybrid": -4.85, "r²SCAN+rVV10": -4.79, "rev-vdW-DF2": -5.14, "r²SCAN+rVV10 with spin–orbit coupling": -4.88}, "above_the_valence_band_eV": {"HSE06": 3.29, "screened hybrid": 3.96, "r²SCAN+rVV10": 2.92, "rev-vdW-DF2": 2.52, "r²SCAN+rVV10 with spin–orbit coupling": 2.86}, "below_the_conduction_band_eV": {"HSE06": 0.47, "screened hybrid": 0.97, "r²SCAN+rVV10": 0.28, "rev-vdW-DF2": 0.23, "r²SCAN+rVV10 with spin–orbit coupling": -0.01}, "notes_on_the_results": {"caution": ["At the charge 0 the same atoms were 0.2 eV lower as another defect, in HSE06, which isn't counted."]}}], "agreement_of_the_methods": "HSE06, r²SCAN+rVV10 and rev-vdW-DF2 disagree on the sign of the formation energy from the elements, and span 0.46 eV, or 170% of the largest. HSE06, screened hybrid, r²SCAN+rVV10 and rev-vdW-DF2 agree on its charge at mid-gap. From the vacuum, the 4 functionals' (+2/0) levels span 0.19 eV, or 5% of HSE06's gap. From the vacuum, the 4 functionals' (0/-1) levels span 0.30 eV, or 8% of HSE06's gap. From the vacuum, the 4 functionals' (-1/-2) levels span 0.49 eV, or 13% of HSE06's gap. From the vacuum, the 4 functionals' (0/-2) levels span 0.35 eV, or 9% of HSE06's gap.", "states": [{"charge": 2, "method": "HSE06", "net_spin_μB": 0, "structure": "One O lies 1.65 Å from the sheet's middle plane, with 1 Cl at 1.66 Å and 1 Ga at 1.94 Å. One Ga lies 0.42 Å inwards and 0.34 Å sideways from a site of Bi, with 4 O at 1.94 (×3) and 1.95 Å and 1 Cl at 2.37 Å. From it, that site's other neighbours are 3 Cl at 3.12, 3.30 and 4.04 Å. A site of O is empty, and around it Bi–O is 2.25, 2.30 (×2), 2.32 and 2.38 (×2) Å, against 2.30 Å in the perfect sheet. Those two sites are 2.30 Å apart. Of the host's atoms, these have drawn apart: Bi–Cl from 3.06 to 3.53 Å and Bi–Cl from 3.06 to 3.75 Å.", "Bader_charges_e": ["O -0.90", "Ga +1.95"], "one_electron_levels_in_the_gap_eV": {"HSE06": [], "r²SCAN+rVV10 with spin–orbit coupling": ["0.18 (×2): filled"]}, "charge_correction_eV": 2.17, "nearest_atoms": ["O -0.43 0.18 1.66", "Ga 1.32 0.01 0.84", "Cl -0.68 1.38 2.79", "O 0.84 -1.78 0.22", "O 3.00 -0.19 -0.10", "O 1.02 1.65 -0.14", "Cl 2.51 1.18 2.52", "Bi -0.92 -2.27 -1.32", "Bi -0.88 1.94 -1.43", "Bi -3.03 -0.21 1.43", "O -2.71 1.62 0.06", "O -2.71 -2.01 0.10", "Cl -0.97 -2.55 2.96", "Cl 2.96 -2.20 2.67", "Cl -2.80 -0.21 -2.57", "Cl 0.99 -0.22 -2.64", "Bi 2.99 1.75 -1.38", "Bi 1.01 -3.68 1.42", "Bi 3.07 -2.09 -1.35", "Bi 4.92 -0.18 1.20", "Bi 1.08 3.72 1.15", "O -0.88 -4.01 0.02", "O -0.87 3.66 -0.07", "O -4.77 -0.20 0.11", "O 4.88 1.73 -0.06", "O 2.94 3.63 -0.08", "O 4.90 -2.10 -0.06", "Bi -2.83 3.70 1.22", "O 2.91 -3.94 -0.01", "Bi -4.71 1.69 -1.21"], "next_states_found": [{"higher_by_eV": {"HSE06": 0.05}, "net_spin_μB": 0, "structure": "One O lies 0.28 Å along the normal and 1.36 Å sideways from a site of O, with 1 O at 1.44 Å, 1 Ga at 1.93 Å and 1 Bi at 2.53 Å. From it, that site's other neighbours are 3 O at 2.89, 3.21 and 3.88 Å and 2 Bi at 3.45 and 3.48 Å. One Ga lies 0.05 Å inwards and 0.55 Å sideways from a site of Bi, with 3 O at 1.93 and 1.98 (×2) Å and 3 Cl at 2.35, 2.38 and 2.56 Å. From it, that site's other neighbours are 1 O at 2.73 Å and 1 Cl at 4.02 Å. Those two sites are 2.30 Å apart. Of the host's atoms, these have drawn together: Bi–Cl from 3.06 to 2.71 Å (×2). Of the host's atoms, these have drawn apart: Bi–Cl from 3.06 to 3.81 Å and Bi–Cl from 3.06 to 3.83 Å."}]}, {"charge": 0, "method": "HSE06", "net_spin_μB": 0, "structure": "One Ga lies 1.17 Å inwards from a site of Bi, with 4 O at 1.90 Å, 1 Cl at 2.66 Å and 4 Bi at 3.20 Å. From it, that site's other neighbours are 4 Cl at 3.77 Å.", "Bader_charges_e": ["Ga +1.96"], "one_electron_levels_in_the_gap_eV": {"HSE06": [], "r²SCAN+rVV10 with spin–orbit coupling": []}, "nearest_atoms": ["Ga 0.00 0.00 0.01", "O 0.00 1.89 -0.17", "O 1.89 0.00 -0.17", "O 0.00 -1.89 -0.16", "O -1.89 0.00 -0.16", "Cl 0.00 0.00 -2.65", "Cl 1.97 1.96 2.56", "Cl -1.97 1.96 2.56", "Cl 1.97 -1.97 2.56", "Cl -1.97 -1.97 2.56", "Bi 2.03 -2.03 -1.40", "Bi -2.03 -2.03 -1.40", "Bi 2.03 2.03 -1.41", "Bi -2.03 2.03 -1.40", "Bi 0.00 -3.72 1.21", "Bi -3.72 0.00 1.21", "Bi 3.72 0.00 1.21", "Bi 0.00 3.72 1.21", "O 1.93 3.84 -0.07", "O 3.84 1.93 -0.07", "O -3.84 1.93 -0.07", "O -1.93 3.84 -0.07", "O 1.93 -3.84 -0.07", "O 3.84 -1.93 -0.07", "O -1.93 -3.84 -0.07", "O -3.84 -1.93 -0.07"], "next_states_found": [{"higher_by_eV": {"HSE06": 4.37}, "net_spin_μB": 0, "structure": "One O lies 0.70 Å outwards and 1.29 Å sideways from a site of Bi, with 1 Cl at 1.65 Å and 1 Ga at 1.91 Å. From it, that site's other neighbours are 3 O at 2.81 (×2) and 3.83 Å and 3 Cl at 2.98, 3.20 and 3.96 Å. One Ga lies 0.31 Å inwards and 0.41 Å sideways from a site of Bi, with 4 O at 1.92 (×2), 1.94 and 1.97 Å and 1 Cl at 2.45 Å. A site of O is empty, and around it Bi–O is 2.24, 2.31 (×3), 2.33 and 2.36 Å, against 2.30 Å in the perfect sheet. Those two sites are 2.30 Å apart. Of the host's atoms, these have drawn together: Bi–Bi from 3.86 to 3.13 Å. Of the host's atoms, these have drawn apart: Bi–Cl from 3.06 to 3.53 Å and Bi–Cl from 3.06 to 3.63 Å."}]}, {"charge": -1, "method": "HSE06", "net_spin_μB": 1, "structure": "One Ga lies 0.44 Å inwards from a site of Bi, with 4 O at 2.08 Å. From it, that site's other neighbours are 4 Cl at 3.41 Å.", "largest_moments_μB": ["Ga 0.60", "O 0.06", "O 0.06", "O 0.06", "O 0.06"], "Bader_charges_e": ["Ga +1.40"], "one_electron_levels_in_the_gap_eV": {"HSE06": ["2.13: up, filled, 54% on Ga, 26% on O, 16% on Cl"], "r²SCAN+rVV10 with spin–orbit coupling": ["1.95: filled"]}, "charge_correction_eV": 0.55, "nearest_atoms": ["Ga 0.00 0.00 0.80", "O 0.00 1.89 -0.06", "O -1.89 0.00 -0.06", "O 1.89 0.00 -0.06", "O 0.00 -1.90 -0.06", "Cl 2.02 2.02 2.65", "Cl 2.02 -2.02 2.65", "Cl -2.02 2.02 2.65", "Cl -2.02 -2.02 2.65", "Bi 1.93 1.93 -1.30", "Bi -1.93 1.93 -1.30", "Bi 1.93 -1.93 -1.30", "Bi -1.93 -1.93 -1.30", "Cl 0.00 0.00 -2.72", "Bi 0.00 -3.75 1.25", "Bi 3.75 0.00 1.25", "Bi -3.75 0.00 1.25", "Bi 0.00 3.75 1.25", "O 1.92 3.84 -0.02", "O -1.92 3.84 -0.02", "O 3.84 1.92 -0.02", "O -3.84 1.92 -0.02", "O 1.92 -3.84 -0.02", "O 3.84 -1.92 -0.02", "O -3.84 -1.92 -0.02", "O -1.92 -3.84 -0.02"]}, {"charge": -2, "method": "HSE06", "net_spin_μB": 0, "structure": "One Ga lies 0.34 Å outwards from a site of Bi, with 4 O at 2.62 Å, 4 Cl at 3.15 Å and 8 Bi at 3.83 (×4) and 3.87 (×4) Å. No covalent bond's length joins the Ga to the sheet.", "Bader_charges_e": ["Ga +0.81"], "one_electron_levels_in_the_gap_eV": {"HSE06": ["1.12: filled, 48% on Ga, 26% on Cl, 22% on O"], "r²SCAN+rVV10 with spin–orbit coupling": ["1.29 (×2): filled"]}, "charge_correction_eV": 2.2, "nearest_atoms": ["Ga 0.00 0.00 1.62", "O 0.00 2.03 -0.02", "O 2.03 0.00 -0.02", "O 0.00 -2.04 -0.02", "O -2.04 0.00 -0.02", "Cl 2.08 2.08 2.73", "Cl 2.08 -2.09 2.73", "Cl -2.09 2.08 2.74", "Cl -2.08 -2.09 2.73", "Bi 1.89 -1.89 -1.19", "Bi -1.89 1.89 -1.19", "Bi -1.89 -1.89 -1.19", "Bi 1.89 1.89 -1.19", "Bi -3.81 0.00 1.27", "Bi 0.00 -3.81 1.27", "Bi 3.81 0.00 1.27", "Bi 0.00 3.81 1.27", "Cl 0.00 0.00 -2.65", "O 1.95 3.87 0.04", "O -1.96 3.87 0.04", "O 1.95 -3.88 0.04", "O 3.87 1.95 0.04", "O 3.87 -1.96 0.04", "O -3.88 1.95 0.04", "O -3.88 -1.96 0.04", "O -1.96 -3.88 0.04"]}], "the_same_neutral_atoms_as_another_defect": {"lower_by_eV": {"HSE06": 0.19, "r²SCAN+rVV10": 0.18}, "method": "HSE06", "net_spin_μB": 0, "structure": "One Cl lies 2.61 Å from the sheet's middle plane, leaning from its nearest atom, with 1 Ga at 2.22 Å. One Ga lies 0.65 Å inwards and 0.11 Å sideways from a site of Bi, with 4 O at 1.98 Å and 1 Cl at 2.22 Å. From it, that site's other neighbours are 3 Cl at 3.59 and 3.75 (×2) Å. A site of Cl is empty, and around it Bi–O is 2.30 (×2) and 2.33 (×4) Å, against 2.30 Å in the perfect sheet. Those two sites are 3.07 Å apart."}, "run_times": ["r²SCAN+rVV10 single point in our DFT code (54 atoms): 20 s on 4 vCPUs (AMD EPYC).", "r²SCAN+rVV10 rough relaxations of the search, up to eight in turn, in our DFT code, 17 runs (54 atoms): 52 to 1,099 s each on 4 vCPUs (AMD EPYC 9755).", "relaxations with a learned potential, and not DFT (54 atoms): 6 s on one shared H100.", "r²SCAN+rVV10 single point in our DFT code, 6 runs (150 atoms): 66 to 240 s each on 16 vCPUs (AMD EPYC, AMD EPYC 9755).", "r²SCAN+rVV10 relaxation in our DFT code, 10 runs (150 atoms): 171 to 834 s each on 16 vCPUs (AMD EPYC 9755, Intel Xeon 6975P-C, Intel Xeon Platinum 8488C).", "HSE06 single point in our DFT code (150 atoms): 15 s on one H200.", "HSE06 relaxation in our DFT code, 15 runs (150 atoms): 15 to 38 s each on one H100.", "r²SCAN+rVV10 search for a lower electronic state in our DFT code, 6 runs (150 atoms): 349 to 499 s each on 16 vCPUs (AMD EPYC 9755).", "HSE06 search for a lower electronic state in our DFT code, 6 runs (150 atoms): 43 to 62 s each on one H100.", "screened hybrid single point in our DFT code (150 atoms): 45 s on one H200.", "screened hybrid single point with a search for a lower electronic state in our DFT code, 4 runs (150 atoms): 57 to 150 s each on one H100.", "rev-vdW-DF2 single point in our DFT code (150 atoms): 45 s on 16 vCPUs (AMD EPYC).", "rev-vdW-DF2 relaxation with a search for a lower electronic state in our DFT code, 4 runs (150 atoms): 151 to 466 s each on 16 vCPUs (AMD EPYC 9755).", "r²SCAN+rVV10 spin–orbit single point in our DFT code (150 atoms): 15 s on one H200.", "r²SCAN+rVV10 spin–orbit single point with a search for a lower electronic state in our DFT code, 4 runs (150 atoms): 15 to 41 s each on one H100."]}